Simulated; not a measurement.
{"title": "Diffusion of Cu through W₂C, by W vacancies", "series": ["Cu in conducting carbides, on a metal's site", "Guests in W₂C, on the W site"], "method": "Plane-wave PAW DFT in our DFT code, in a neutral periodic cell of the ideal crystal, of fixed size, at 0 K, with no zero-point energy or spin–orbit coupling. The learned potential PET-OMat-S 1.0 proposed starting structures, and gives none of the values. r²SCAN relaxed them with quicker settings: a 2×2×2 k-mesh, a smearing of 0.2 eV, coarser grids, larger cores for a host's late metals, and plane waves that fade out around 390 eV. r²SCAN's energies are single points at those structures, on a 6×6×6 mesh (interpolated from a coarser one) with that cutoff at 450 eV and a search for lower electronic and magnetic states, and are extrapolated from a smearing of 0.1 eV to none. PBEsol, RPBE and optB86b-vdW gave single points on the coarse mesh, with spin only where r²SCAN has moments and with those structures stretched to each one's own lattice, and take r²SCAN's correction for the mesh. HSE06 did likewise at r²SCAN's lattice, for r²SCAN's lowest form and highest saddle alone, though a hybrid on so coarse a mesh is unreliable in a conductor.", "search": "The potential found 24 forms and tried 121 paths between them. r²SCAN then made 21 relaxations, screened the saddles that could matter by single points, and made 20 climbing-image elastic bands, from bent starts. No saddle's vibrations were calculated. The search allows one vacancy, within 5.3 Å of the guest, and at most one host atom on a wrong site, so it leaves out clusters of vacancies. This is diffusion through the perfect lattice, while in a real film grain boundaries are often much faster.", "definitions": "The migration barrier is the highest saddle of the lowest path found on which the guest can travel without end, over the defect's lowest form. The pair has to travel as a whole, so the vacancy must also get round the guest, or leave it and come back. A binding energy is positive where the two attract. The activation energies are the highest saddle over the lone guest on its site, with and without the cost of making the vacancy, and hold at low temperature while few guests are paired. But where a vacancy costs less than the binding energy, most guests on these sites are paired in equilibrium, so the one with equilibrium vacancies counts from the pair, and equals the migration barrier. Clusters aren't allowed for. A guest that prefers another sort of site has to pay that difference too. A removed host atom goes to a reservoir at either of two limits. Each is where the host meets that pure element (body-centred cubic W; diamond) or, if that comes first, where the other element's vacancies cost nothing. Each method has its own limits, which are named as in r²SCAN. These are outer bounds, which ignore antisites, the host's other compounds and any that the guest would form. A relaxation volume is by how much the defect would swell the crystal at a fixed shape (which the bulk modulus also assumes), and directions are on the conventional cell's three axes.", "known_errors": "Against measurements, the main method's activation energies with equilibrium vacancies, taken at a pure element's chemical potential or midway between the two and not at these records' narrower limits, were 51% off on average (2.25 eV, and at worst 101% too high, for Mo in MoSi₂) for 10 cases in TiC, ZrC, NbC, NiAl, MoSi₂, TiSi₂, CoSi₂ and TiN, and 9 were too high. That misses our mark for the values. The other functionals erred alike. The cell's size and the search's limits explain a part. The rest, which wasn't tested, is probably that real samples are off stoichiometry, and diffuse by clusters of defects or along boundaries. So diffusion in a real film may be many decades faster. The barrier wasn't checked apart from the other terms. In tests, a final mesh 1.6 times as dense moved 9 barriers by 0.01 eV on average (0.4% of their size, and 0.03 eV at most), and 21 vacancies' formation energies by 0.03 eV on average (1.4% of their size, and 0.13 eV at most). Cells of twice the size moved 14 barriers by 0.09 eV on average (3.0% of their size, and 0.39 eV at most), and 12 vacancies' formation energies by 0.07 eV on average (2.3% of their size, and 0.29 eV at most). VASP in our DFT code's place moved 7 barriers by 0.01 eV on average (0.3% of their size, and 0.02 eV at most), and 4 vacancies' formation energies by 0.01 eV on average (0.3% of their size, and 0.02 eV at most). The search can miss a lower path or form. Of 53 routes that a test searched again, twice as hard and with other potentials, 4 ended with a saddle or a resting form over 0.1 eV lower, and 2 with one that much higher, by up to 23% of the barrier. Binding energies are less sure in proportion. The denser mesh moved 7 of them by 0.03 eV on average (9% of their size, and 0.06 eV at most), and the larger cells moved 10 by 0.04 eV (10%, and 0.14 eV at most).", "host": {"name": "W₂C", "structure": "ε-Fe₂N type, a hexagonal metal with half its octahedral holes filled", "space_group": "P-31m (162)", "r²SCAN lattice constants, Å": [5.226, 5.226, 4.745], "r²SCAN bulk modulus, GPa": 352, "supercell": "108 sites, at least 11.48 Å from their images", "formation energy, eV per atom": {"r²SCAN": -0.03, "PBEsol": -0.08, "RPBE": -0.05, "optB86b-vdW": -0.07}, "r²SCAN mean Bader charges, e": {"W": 0.89, "C": -1.78}, "r²SCAN chemical potentials, in eV from the pure elements'": {"W-rich": {"W": 0.0, "C": -0.08}, "C-rich": {"W": -0.04, "C": 0.0}}}, "values": {"migration barrier, eV": {"r²SCAN": 2.79, "PBEsol": 2.78, "RPBE": 2.76, "optB86b-vdW": 2.68, "HSE06": 2.95}, "vacancy's formation energy, eV": {"against pure W": {"r²SCAN": 1.42, "PBEsol": 1.89, "RPBE": 1.39, "optB86b-vdW": 1.72}, "W-rich": {"r²SCAN": 1.42, "PBEsol": 1.87, "RPBE": 1.37, "optB86b-vdW": 1.7}, "C-rich": {"r²SCAN": 1.38, "PBEsol": 1.76, "RPBE": 1.31, "optB86b-vdW": 1.62}}, "activation energy with equilibrium vacancies, eV": {"W-rich": {"r²SCAN": 4.11, "PBEsol": 4.53, "RPBE": 4.03, "optB86b-vdW": 4.29}, "C-rich": {"r²SCAN": 4.07, "PBEsol": 4.42, "RPBE": 3.97, "optB86b-vdW": 4.21}}, "binding energy of the lowest pair, eV": {"r²SCAN": 0.1, "PBEsol": 0.12, "RPBE": 0.1, "optB86b-vdW": 0.09}, "activation energy at a fixed concentration of vacancies, eV": {"r²SCAN": 2.69, "PBEsol": 2.66, "RPBE": 2.66, "optB86b-vdW": 2.59}, "r²SCAN binding energy of a pair 4.75 Å apart, partly with the quicker settings, eV": 0.0, "the path's highest hop that moves the guest": {"in which": "an atom of W moves 2.77 Å and the guest moves 1.35 Å", "its top over the lowest pair, eV": {"r²SCAN": 2.47, "PBEsol": 2.7, "RPBE": 2.48, "optB86b-vdW": 2.5}}, "directions": "That barrier is for travel along [0 0 1] or any equivalent. A vacancy that goes further than 5.3 Å from the guest wasn't tried, and might open more directions at that barrier.", "migration barrier in all three dimensions (an upper bound), eV": {"r²SCAN": 3.02, "PBEsol": 3.06, "RPBE": 3.0, "optB86b-vdW": 2.93}, "agreement": "r²SCAN, PBEsol, RPBE and optB86b-vdW put the migration barrier from 2.68 to 2.79 eV, a spread of 4% of r²SCAN's value."}, "rates": {"about": "Each is log₁₀ of a rate in s⁻¹, as ν exp(−E/kT) with that functional's energy. ν is 4.7 THz, the frequency in a sine-shaped well of the limiting hop's r²SCAN height, length and mass. That leaves out the entropy and the number of equivalent hops, which can add two or more decades, and an error of 0.1 eV is 0.75 decades at 400 °C.", "one pair's passages over the highest saddle": {"100 °C": {"r²SCAN": -25.0, "PBEsol": -24.9, "RPBE": -24.6, "optB86b-vdW": -23.5}, "400 °C": {"r²SCAN": -8.2, "PBEsol": -8.2, "RPBE": -8.0, "optB86b-vdW": -7.4}, "800 °C": {"r²SCAN": -0.4, "PBEsol": -0.4, "RPBE": -0.3, "optB86b-vdW": 0.1}}}, "the lowest form, in r²SCAN": {"form": "The guest is on a site of W, 0.08 Å from its centre. Empty site: W (3.0 Å from the guest).", "guest's nearest atoms' distances, Å": {"C": [1.99, 2.09, 2.09]}, "guest's Bader charge, e": 0.42, "guest's Bader volume, Å³": 11.6, "guest's moment, μB": 0.0, "relaxation volume, Å³": -6.2, "atoms around the guest (x y z from it, Å)": "C -0.79 -1.37 1.21; C 1.76 0.07 -1.12; C -0.83 1.56 -1.12; W 0.94 -1.44 2.38; W -1.72 0.10 2.38; W 0.90 1.56 -2.32; W 0.98 -1.40 -2.39; W -1.71 0.15 -2.39; W 0.02 -2.97 0.08; W -2.59 -1.46 0.08; W 2.65 -1.42 0.04; W -2.56 1.58 0.04; W 2.65 1.58 0.06; W 0.04 3.08 0.06"}, "the highest saddle, in r²SCAN": {"on a hop in which": "an atom of W moves 1.69 Å", "that atom's nearest atoms' distances, Å": {"C": [2.04, 2.1, 2.35]}, "guest's nearest atoms' distances, Å": {"C": [2.12, 2.13, 2.23], "W": [2.64, 2.69, 2.74, 2.74]}, "guest's Bader charge, e": 0.18, "guest's Bader volume, Å³": 10.7, "guest's moment, μB": 0.0, "relaxation volume, Å³": -5.9, "atoms around the guest (x y z from it, Å)": "C -1.07 1.10 -1.46; C 1.56 -0.33 -1.41; C -1.06 -1.82 0.74; W 0.75 1.30 2.18; W -2.04 -1.44 -1.00; W -0.22 2.72 -0.25; W 2.46 1.18 -0.25; W -1.93 -0.38 1.98; W 0.64 -1.82 2.05; W 0.70 1.22 -2.57; W 2.47 -1.84 -0.27; W -2.83 1.25 -0.39; W 0.65 -1.76 -2.60; C 1.57 2.72 0.87; W -0.12 -3.45 -0.19"}, "path": {"about": "Energies here are r²SCAN's with the quicker settings, over form A, which is the lowest with the final ones. These hops can be repeated without end, and each round advances the guest by 4.75 Å along [0 0 1] on average.", "forms": {"A": {"energy, eV": 0.0, "form": "The guest is on a site of W, 0.08 Å from its centre. Empty site: W (3.0 Å from the guest)."}, "B": {"energy, eV": 0.1, "form": "The guest is on a site of W, 0.23 Å from its centre. Empty site: W (4.2 Å from the guest)."}, "C": {"energy, eV": 0.33, "form": "The guest is on a site of W, 0.25 Å from its centre. Empty site: W (3.1 Å from the guest)."}, "D": {"energy, eV": 0.21, "form": "The guest lies off the sites, 1.52 Å from the nearest. Empty sites: W (1.5 Å from the guest), W (1.5 Å from the guest)."}, "E": {"energy, eV": 2.35, "form": "The guest is on a site of W, 0.58 Å from its centre. Empty or shared sites: W (3.5 Å from the guest), W (3.5 Å from the guest). An atom of W (2.6 Å from the guest) lies off the sites, 2.05 Å from an atom of C."}, "F": {"energy, eV": 0.4, "form": "The guest is on a site of W, 0.3 Å from its centre. Empty site: W (3.1 Å from the guest)."}}, "hops": [{"from": "B", "to": "C", "in which": "an atom of W moves 2.78 Å", "top, eV": 2.23}, {"from": "C", "to": "D", "in which": "an atom of W moves 2.77 Å and the guest moves 1.35 Å", "top, eV": 2.43}, {"from": "D", "to": "C", "in which": "an atom of W moves 2.77 Å and the guest moves 1.35 Å", "top, eV": 2.43}, {"from": "C", "to": "E", "in which": "an atom of W moves 1.7 Å", "top, eV": 2.44}, {"from": "E", "to": "F", "in which": "an atom of W moves 1.69 Å", "top, eV": 2.76}, {"from": "F", "to": "F", "in which": "the guest moves 3.23 Å", "top, eV": 0.89}, {"from": "F", "to": "E", "in which": "an atom of W moves 1.69 Å", "top, eV": 2.76}, {"from": "E", "to": "C", "in which": "an atom of W moves 1.7 Å", "top, eV": 2.44}, {"from": "C", "to": "B", "in which": "an atom of W moves 2.78 Å", "top, eV": 2.23}]}, "run_times": ["r²SCAN relaxation of the perfect supercell, in our DFT code (108 atoms): 67 s on 16 vCPUs (AMD EPYC).", "r²SCAN single points at the full cutoff, on the fine mesh with a search for lower electronic states, and on the coarse mesh, in our DFT code, 8 runs (107 to 108 atoms): 309 to 567 s each on 32 vCPUs (AMD EPYC).", "single points in PBEsol, RPBE, optB86b-vdW, in our DFT code, 4 runs (107 to 108 atoms): 104 to 1,004 s each on 8 vCPUs (AMD EPYC).", "relaxations of a reference crystal or molecule in each functional, in our DFT code, 8 runs (1 to 9 atoms): 5 to 50 s each on 8 vCPUs (AMD EPYC).", "a search for forms and paths with the learned potential PET-OMat-S 1.0, which only proposes structures (107 atoms): 755 s on 8 vCPUs (Intel Xeon).", "a stretch of the search for the lowest path, which is many r²SCAN relaxations and elastic bands, in our DFT code, 4 runs (107 atoms): 656 to 3,031 s each on 16 vCPUs (AMD EPYC).", "single points in HSE06, in our DFT code (107 atoms): 51 s on one H200.", "a search for single sites' forms with the learned potential PET-OMat-S 1.0, which only proposes structures, 2 runs (107 to 108 atoms): 146 to 412 s each on 4 vCPUs (AMD EPYC).", "r²SCAN relaxations of one site, in our DFT code, 2 runs (107 to 108 atoms): 131 to 577 s each on 8 vCPUs (AMD EPYC)."]}